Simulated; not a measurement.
{"formula": "KNaCoBr4", "space_group": "P2_1/m", "property": "orbital make-up of the electronic states", "method": {"name": "r²SCAN+U+rVV10 (U = 2.3 eV on Co), with Löwdin's projections of the states", "program": "our DFT code", "known_error": "In our tests on eleven compounds of Cr to Ni, VASP's U, which acts on other orbitals than our DFT code's, gave the d states 1 to 9 points more of the valence edge, in one made the lowest empty state another band's, and moved the d states' centre up by up to 0.4 eV and the anion's p down by up to 0.6 in the five where those were compared, while another choice of orbitals often changes a share by 10 to 60% of itself."}, "notes": ["Our DFT code projects the states on free atoms' orbitals, made orthogonal by Löwdin's method, and our own script averages over energy, so counts and shares are approximate.", "A shell's centre is the mean energy of the middle 80% of its filled states, over all its element's atoms, and its marks are the means around their 10% and 90% points. Its count includes its share of the bonds, so a formally empty shell has one too.", "Energies are from the valence-band top, and states are counted down to −12 eV, or −17 for K 3p and Br 4p. A shell may have gaps between its marks, so its centre is a mean and needn't be a level. Weight in a distant band can pull a mark far out, and the centre too.", "The U lowers the filled states of the shell that it acts on and raises the empty ones, so these figures depend on its size.", "The shares of the highest filled and the lowest empty state are means over any states that are degenerate with them. Those within 0.3 eV can differ, since a flatter band nearby can outweigh that state.", "The rest of the states lies in shells that aren't named, such as most elements' outer s, or in no orbital, as between the atoms. Most metals' empty p shells aren't projected on, so their neighbours' counts and shares take in part of that weight.", "These states are calculated without spin–orbit coupling, which would split Br 4p.", "The remaining notes are on the crystal's structure and ground state.", "In our tests on five chlorides and bromides, the gap in r²SCAN with a U was up to 1.5 eV too narrow.", "r²SCAN+U+rVV10 can choose the wrong magnetic order, or give one to a crystal that really has none."], "caution": "The crystal's structure or ground state is in some doubt; see the notes after the results.", "values": {"filled_shells": {"K 3p": {"electrons_per_atom": 6.0, "centre_eV": -12.14, "lower_mark_eV": -12.2, "upper_mark_eV": -12.1}, "Co 3d": {"electrons_per_atom": 7.3, "centre_eV": -3.0, "lower_mark_eV": -4.5, "upper_mark_eV": -0.5}, "Br 4p": {"electrons_per_atom": 5.6, "centre_eV": -1.35, "lower_mark_eV": -2.9, "upper_mark_eV": -0.3}}, "shares_within_0.3_eV_of_the_valence_band_top_percent": {"Br 4p": 76, "Co 3d": 23, "the rest": 1}, "shares_within_0.3_eV_of_the_conduction_band_bottom_percent": {"Co 3d": 84, "Br 4p": 11, "the rest": 5}, "shares_of_the_highest_filled_state_percent": {"Br 4p": 90, "Co 3d": 9, "the rest": 1}, "shares_of_the_lowest_empty_state_percent": {"Co 3d": 84, "Br 4p": 10, "the rest": 7}}, "structure": {"cell": {"a": 6.975, "b": 7.281, "c": 8.627, "beta": 107.21}, "sites": [["K", "2e", 0.2386, 0.25, 0.0564], ["Na", "2e", 0.228, 0.25, 0.5586], ["Co", "2e", 0.7716, 0.25, 0.6797], ["Br", "2e", 0.5527, 0.25, 0.4077], ["Br", "2e", 0.58, 0.25, 0.8704], ["Br", "4f", -0.0051, 0.4962, 0.2696]], "relaxed_in": "r²SCAN+U+rVV10 (U = 2.3 eV on Co)", "starting_structure": "a calculated one from the Alexandria database"}, "ground_state": {"method": "r²SCAN+U+rVV10", "program": "our DFT code", "energy_above_hull_meV_per_atom": 28, "magnetic_order": "antiferromagnetic"}, "notes_on_the_results": {"notes": ["The highest energy at which K 3p holds most of the states is −12.04 eV, and the next band begins 7.45 eV above that.", "The remaining notes are on the crystal's structure and ground state.", "The electrons with a U may settle in several states, and this is the lowest that a search found in this cell."]}, "run_times": {"this_property": ["Our DFT code, r²SCAN+U+rVV10 single point with density of states (28 atoms, 3×3×3 k-mesh, 252-point k-mesh for the density of states, spin-polarised): 5.7 min on 16 vCPUs (Intel Xeon)."]}}